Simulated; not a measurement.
{"film": "amorphous In–Ga oxide (In:Ga = 2:1)", "defect": "one added H", "series": "Added H atoms in amorphous In–Ga oxide (In:Ga = 2:1), from site to site", "method": "Plane-wave PAW DFT in our DFT code, at the one k-point (¼, ¼, ¼) and at the film's own fixed lattice. r²SCAN found the structures, with the middle of a smooth cutoff at 330 eV in the searches and then at 540 eV. HSE06, DD-PBE0 and HISS are single points at those structures, at 510 eV. DD-PBE0 has 1/ε∞ = 0.259 of exact exchange, by the film's calculated ε∞, and HISS is a double range-separated hybrid. An even number of electrons was relaxed without spin, and then tested for a lower magnetic state in r²SCAN, but in the hybrids only at saddles with a narrow gap. \"HSE06, relaxed\" is no single point, but has each structure converged again in HSE06. At each charge DFT relaxed starting structures about the site, and for a full shell that stayed there a learned potential proposed more. The lowest form at the site was taken, which needn't be the lowest in the cell. Where hops were searched, it then settled, step by step, into any lower minimum that it reaches with its electrons kept, either over less than 0.2 eV or, if that minimum is no hop away, by a way no higher than its lowest hop. Values are for the settled form unless they say otherwise. H was searched throughout one sphere, of radius 3.5 Å about an O, so its forms lie at different places. At +1 it's a hydroxyl. At −1 it was searched as H⁻ on metal, and separately as a hydroxyl beside two electrons that metals trap within 4.2 Å of the H, and a level takes the lower of those in each method unless it says otherwise. That second search mostly began by drawing two metals together as the O between them made way. It had no learned potential, hops or settling, so how fast its form arises is unknown, and charge 0 wasn't started from it. A hop moves an O or H by over 1.5 Å to another site, or changes what an H is bonded to. It keeps any trapped electrons at every minimum and saddle on its way, and in r²SCAN has a barrier back of at least 0.15 eV. Its barrier is r²SCAN's highest saddle over the start, with no zero-point energy or correction for images. Where it has several, those within 0.1 eV of that one were tested too, and some lower ones, as where its prefactor is large. Its rate adds the waiting time over any of them that lengthens the wait by a quarter or more in some method. An untested one may still be the slowest. A rate is along that one way, and counts no time in any minimum but the start. A hop's end may fall further. A single hop may be undone, so these aren't the activation energies of diffusion. Climbing-image nudged elastic bands (NEBs) ran towards the likeliest neighbouring minima. A saddle was sought at each hump, and any that converged was relaxed down both sides, until saddles, or NEBs with no hump, joined the two ends, or a few rounds had run. The lowest hops found are given, with each sort of end in turn. Rates are from harmonic transition-state theory with quantum modes and no thermal expansion, times Skodje and Truhlar's tunnelling factor for a parabolic barrier. A prefactor is one saddle's rate divided by exp(−barrier/kT), so it includes the zero-point energy, which the barrier leaves out. Every method's rate has r²SCAN's prefactor, in which any other mode within 15 cm⁻¹ of zero counts as 15. The modes are the whole cell's, at the lower cutoff. Structures and charges are r²SCAN's. In, Ga and Zn count as bonded to O within 2.65, 2.35 and 2.5 Å, and to H within 2.45, 2.2 and 2.25. A bond to O is broken or made if it passes that by 0.15 Å on both sides. Coordinates are in Å from the O, the vacant site, the H or the middle of two H.", "film's_making": "The film is modelled by 8 cubic, periodic and stoichiometric cells of 180 atoms, with no surface and no hydrogen of their own. A learned potential cooled each from a melt, at 10 K/ps from 1,900 to 700 K, at no pressure. r²SCAN relaxed the cells to zero pressure, though a cube keeps a shear stress of about 1 GPa, and aged them: it put a vacancy (neutral, and +2) or a proton at each O, or a hydride beside each metal atom, relaxed, undid that and relaxed again, and kept any form that was over 0.04 eV lower with no O–O or metal–metal bond. A wider search can still find lower ones. A sputtered or ALD film isn't made so, and its structure may differ.", "known_errors": "At 34 sites r²SCAN's search was repeated with twice the effort and another seed. Of their 50 lowest barriers, 37 stayed within 0.05 eV. The rest moved by a median of 24%, and three several-fold, mostly as the defect began in another form. At the full cutoff and with opposite finite differences, 12 hops' r²SCAN prefactors moved by 0.08 of a decade (root mean square; 20%), but the harmonic approximation itself wasn't tested. Converged again in cells eight times as large, in r²SCAN at the lower cutoff, 61 barriers moved by 0.10 eV (root mean square; 12% of their mean), and most where the defect rearranges the film widely. Nine more had saddles whose filled level lay over r²SCAN's conduction edge or within 0.3 eV of it, and at least four of those ionised. Even with their electrons kept at the defect, the nine fell by 25% on average (17% in HSE06 at those structures), and two by over 75%. At the same structures, 31 r²SCAN barriers differed in VASP by 0.05 eV (root mean square; 6%). Against the RPA at the same structures, 36 barriers of defects with H were on average 12% lower in r²SCAN, and 7 to 8% in HSE06 and DD-PBE0, while HISS's scattered by 12%. For 24 of bare vacancies, the root mean square difference was 5% in HSE06 and DD-PBE0, 10% in r²SCAN and 14% in HISS. ", "lab_check": "We found no measurement of single hops in a film, or of H⁻'s, so only H⁺'s long-range diffusion was tested. For H⁺ in crystalline In₂O₃, HSE06's diffusivity at 450 °C was 6 times the measured one, within our bar of 30 times, but its activation energy was 44% (0.21 eV) too high, which misses our bar of 25%. In amorphous InGaZnO₄, HSE06's diffusivity (a geometric mean of eight cells) was off from four measured ones by a factor of 12 (from the logarithms' root mean square), within the bar of 30, being about 12 times too low at 100 °C and 19 times too high at 400. Its activation energy was 54% (0.44 eV) over the slope through those four, which misses the bar of 25%, and the other methods' were 46 to 68% over. The search was widened after the first comparison, in which HSE06 had a factor of 14 and 61%. The four are from one study, by way of a later paper's figure, of films rich in H whose ratio we took to be 1:1:1, and don't lie on one line: deuterium's slope up to 200 °C is 0.89 eV, and H's from 300 °C is 1.29. In crystalline ZnO, where we set no bar as measured slopes disagree, HSE06's diffusivity at 300 °C was about 85 times two measured ones, which traps may lower. Models of films' anneals and transistors' drift that were built on like calculations have missed their tests against measurements.", "cell": {"atoms": "In48 Ga24 O108", "side_Å": 13.28, "film's_density_g/cm³": 6.44}, "site": "cell 6, site 115, an O that was chosen at random, apart from its cell's others", "charges": [{"charge": "+1", "start": {"hydrogen_is": "a hydroxyl", "hydrogen": [{"nearest_O_Å": 0.99, "next_O_Å": 1.84, "between_those_O_Å": 2.78, "nearest_O's_metals": "Ga at 1.96 Å (5 O), Ga at 2.28 Å (5 O), In at 2.28 Å (6 O)", "Bader_charge_e": 0.61}]}, "search": "20 relaxations at neighbouring places, 40 NEBs and 50 saddles", "hops": [{"hop": "the proton moves to another O", "saddles_on_the_way": 1, "H_moves_Å": [1.36], "film's_change": {"furthest_move": "O by 0.47 Å", "bonds_broken": "1 Ga–O"}, "saddle": {"its_unstable_mode_moves_most": "H", "hydrogen": [{"nearest_O_Å": 1.132, "next_O_Å": 1.34, "between_those_O_Å": 2.42, "nearest_O's_metals": "Ga at 1.94 Å (4 O), Ga at 2.14 Å (5 O), In at 2.23 Å (5 O)", "Bader_charge_e": 0.62}], "atoms_within_3.5_Å_of_the_moving_H_xyz": "H 0.00 0.00 0.00; O -0.51 -0.90 0.46; O 0.26 0.91 -0.96; Ga -0.48 -1.55 -1.37; Ga -0.29 2.42 -0.12; O 0.13 1.96 1.61; Ga -2.60 -0.52 0.22; O 1.09 -1.23 -2.21; O -2.17 -0.86 -1.61; Ga 1.56 0.76 -2.32; In 0.19 -2.23 2.10; O -2.75 0.71 1.62; In -1.08 0.87 2.99; O 1.88 -1.12 2.54; O -2.13 2.69 -0.28", "imaginary_wavenumber_cm⁻¹": 590}, "end": {"hydrogen_is": "a hydroxyl", "hydrogen": [{"nearest_O_Å": 0.976, "next_O_Å": 2.02, "between_those_O_Å": 2.8, "nearest_O's_metals": "Ga at 1.85 Å (4 O), Ga at 1.97 Å (5 O)", "Bader_charge_e": 0.6}]}, "end_over_the_start_eV": {"r²SCAN": 0.05, "HSE06": 0.04, "DD-PBE0": 0.03, "HISS": -0.02, "HSE06, relaxed": 0.03}, "barrier_eV": {"r²SCAN": 0.47, "HSE06": 0.49, "DD-PBE0": 0.5, "HISS": 0.52, "HSE06, relaxed": 0.49}, "barrier's_range_across_methods": {"eV": 0.05, "percent_of_their_mean": 10}, "zero-point_change_eV": -0.12, "rates": {"100 °C": {"prefactor_THz": 860.0, "log10_of_the_rate_per_second": {"r²SCAN": 8.5, "HSE06": 8.3, "DD-PBE0": 8.2, "HISS": 7.9, "HSE06, relaxed": 8.3}, "range_in_decades": 0.6, "H's_rate_over_D's": 3.4}, "250 °C": {"prefactor_THz": 320.0, "log10_of_the_rate_per_second": {"r²SCAN": 9.9, "HSE06": 9.8, "DD-PBE0": 9.7, "HISS": 9.5, "HSE06, relaxed": 9.8}, "range_in_decades": 0.5, "H's_rate_over_D's": 2.4}, "400 °C": {"prefactor_THz": 200.0, "log10_of_the_rate_per_second": {"r²SCAN": 10.7, "HSE06": 10.6, "DD-PBE0": 10.6, "HISS": 10.4, "HSE06, relaxed": 10.6}, "range_in_decades": 0.4, "H's_rate_over_D's": 2.0}}}, {"hop": "the proton moves to another O", "saddles_on_the_way": 1, "H_moves_Å": [1.99], "film's_change": {"furthest_move": "O by 0.41 Å"}, "saddle": {"its_unstable_mode_moves_most": "H", "hydrogen": [{"nearest_O_Å": 1.196, "next_O_Å": 1.31, "between_those_O_Å": 2.41, "nearest_O's_metals": "In at 2.15 Å (5 O), In at 2.17 Å (6 O), In at 2.24 Å (6 O)", "Bader_charge_e": 0.6}], "atoms_within_3.5_Å_of_the_moving_H_xyz": "H 0.00 0.00 0.00; O 0.76 -0.33 0.86; O -1.16 -0.14 -0.59; In -0.90 -1.74 0.89; Ga -1.20 -0.14 -2.48; O 2.33 -0.70 -1.43; O -0.01 1.77 2.31; In -1.98 1.67 1.40; In 2.60 -1.39 0.57; O -0.85 2.90 0.04; O -2.21 -0.45 2.15; In 1.14 2.78 0.82; O 0.07 -3.10 -0.42; In 0.86 -0.08 3.08; O -0.78 1.79 -2.71", "imaginary_wavenumber_cm⁻¹": 1177}, "end": {"hydrogen_is": "a hydroxyl", "hydrogen": [{"nearest_O_Å": 0.969, "next_O_Å": 2.32, "between_those_O_Å": 2.7, "nearest_O's_metals": "In at 2.15 Å (6 O), In at 2.17 Å (5 O), In at 2.29 Å (6 O)", "Bader_charge_e": 0.59}]}, "end_over_the_start_eV": {"r²SCAN": 0.29, "HSE06": 0.29, "DD-PBE0": 0.29, "HISS": 0.24, "HSE06, relaxed": 0.29}, "barrier_eV": {"r²SCAN": 0.88, "HSE06": 0.86, "DD-PBE0": 0.86, "HISS": 0.85, "HSE06, relaxed": 0.85}, "barrier's_range_across_methods": {"eV": 0.03, "percent_of_their_mean": 4}, "zero-point_change_eV": -0.11, "rates": {"100 °C": {"prefactor_THz": 750.0, "log10_of_the_rate_per_second": {"r²SCAN": 3.0, "HSE06": 3.3, "DD-PBE0": 3.3, "HISS": 3.4, "HSE06, relaxed": 3.3}, "range_in_decades": 0.5, "H's_rate_over_D's": 6.5}, "250 °C": {"prefactor_THz": 180.0, "log10_of_the_rate_per_second": {"r²SCAN": 5.8, "HSE06": 6.0, "DD-PBE0": 6.0, "HISS": 6.1, "HSE06, relaxed": 6.0}, "range_in_decades": 0.3, "H's_rate_over_D's": 3.3}, "400 °C": {"prefactor_THz": 93.0, "log10_of_the_rate_per_second": {"r²SCAN": 7.4, "HSE06": 7.6, "DD-PBE0": 7.5, "HISS": 7.6, "HSE06, relaxed": 7.6}, "range_in_decades": 0.3, "H's_rate_over_D's": 2.5}}}, {"hop": "the proton moves to another O", "saddles_on_the_way": 2, "at_the_highest": "H turns on its O", "H_moves_Å": [3.88], "film's_change": {"furthest_move": "O by 0.35 Å"}, "saddle": {"its_unstable_mode_moves_most": "H", "hydrogen": [{"nearest_O_Å": 0.977, "next_O_Å": 2.02, "between_those_O_Å": 2.8, "nearest_O's_metals": "Ga at 1.89 Å (4 O), In at 2.25 Å (6 O)", "Bader_charge_e": 0.58}], "atoms_within_3.5_Å_of_the_moving_H_xyz": "H 0.00 0.00 0.00; O -0.50 0.79 0.30; O 0.70 -1.69 0.86; Ga -0.69 1.43 -1.46; O -0.91 -1.27 -1.55; In -0.14 -0.25 2.26; Ga -0.75 -2.43 -0.06; O 0.80 1.10 -2.47; O 2.90 0.59 -0.07; O 1.52 1.00 2.42; In 2.46 -0.12 -2.01; O -2.51 1.51 -1.63; O -1.70 -1.70 2.38", "imaginary_wavenumber_cm⁻¹": 166}, "end": {"hydrogen_is": "a hydroxyl", "hydrogen": [{"nearest_O_Å": 0.972, "next_O_Å": 2.37, "between_those_O_Å": 2.82, "nearest_O's_metals": "Ga at 1.98 Å (5 O), In at 2.21 Å (5 O), In at 2.24 Å (5 O)", "Bader_charge_e": 0.61}]}, "end_over_the_start_eV": {"r²SCAN": 0.22, "HSE06": 0.26, "DD-PBE0": 0.26, "HISS": 0.28, "HSE06, relaxed": 0.26}, "barrier_eV": {"r²SCAN": 0.96, "HSE06": 0.89, "DD-PBE0": 0.88, "HISS": 0.79, "HSE06, relaxed": 0.86}, "barrier's_range_across_methods": {"eV": 0.17, "percent_of_their_mean": 19}, "zero-point_change_eV": 0.01, "other_saddles_that_slow_it": [{"over_r²SCAN's_highest_eV": {"r²SCAN": -0.09, "HSE06": 0.0, "DD-PBE0": 0.01, "HISS": 0.17}, "imaginary_wavenumber_cm⁻¹": 954, "zero-point_change_eV": -0.11, "prefactor_THz": {"100 °C": 310.0, "250 °C": 94.0, "400 °C": 52.0}}], "rates": {"100 °C": {"prefactor_THz": 22.0, "log10_of_the_rate_per_second": {"r²SCAN": 0.4, "HSE06": 1.3, "DD-PBE0": 1.4, "HISS": 1.6, "HSE06, relaxed": 1.7}, "range_in_decades": 1.3, "H's_rate_over_D's": 1.2}, "250 °C": {"prefactor_THz": 26.0, "log10_of_the_rate_per_second": {"r²SCAN": 4.2, "HSE06": 4.7, "DD-PBE0": 4.8, "HISS": 4.7, "HSE06, relaxed": 5.0}, "range_in_decades": 0.9, "H's_rate_over_D's": 1.2}, "400 °C": {"prefactor_THz": 29.0, "log10_of_the_rate_per_second": {"r²SCAN": 6.2, "HSE06": 6.6, "DD-PBE0": 6.6, "HISS": 6.5, "HSE06, relaxed": 6.8}, "range_in_decades": 0.6, "H's_rate_over_D's": 1.3}}, "notes": ["Its rates, and H's over D's (in r²SCAN), count the other saddle given too, while the barrier and the prefactor beside them are those of r²SCAN's highest alone. A height over it is from single points at both saddles, as the search left them, with spin tested only at a narrow gap. Relaxed HSE06 takes HSE06's."]}]}, {"charge": "−1", "start": {"hydrogen_is": "H on metal", "hydrogen": [{"nearest_O_Å": 2.493, "its_metals": "Ga at 1.58 Å (3 O), In at 2.28 Å (5 O)", "Bader_charge_e": -0.41}]}, "search": "62 relaxations at neighbouring places, 21 NEBs and 25 saddles", "ionising": "It can give electrons to the conduction band, as it becomes a hydroxyl. In r²SCAN the lowest such way found has its top 1.12 eV over the start. That is only an upper bound, and has no rate, since the band lies well over its true edge at this k-point.", "hops": [{"hop": "H moves among the metals", "saddles_on_the_way": 3, "at_the_highest": "a rearrangement on the way", "H_moves_Å": [2.38], "film's_change": {"furthest_move": "O by 1.35 Å", "move_over_0.5_Å": "6 O, 2 Ga and 1 In", "bonds_broken": "3 In–O and 1 Ga–O", "bonds_made": "4 In–O and 3 Ga–O"}, "saddle": {"its_unstable_mode_moves_most": "In", "hydrogen": [{"nearest_O_Å": 2.321, "its_metals": "Ga at 1.76 Å (5 O), In at 2.07 Å (5 O)", "Bader_charge_e": -0.45}], "moving_O's_metals": "Ga at 2.05 Å (4 O), In at 2.09 Å (5 O), In at 2.22 Å (6 O), In at 2.60 Å (6 O)", "atoms_within_3.5_Å_of_the_moving_O_xyz": "O 0.00 0.00 0.00; Ga 0.69 -0.54 1.86; In 0.26 1.74 -1.14; In -2.12 -0.51 0.44; O 1.55 -1.87 0.81; In 1.76 -1.18 -1.51; O -1.08 -0.62 2.47; O 2.17 0.85 -1.84; O -1.31 2.83 -0.39; O -1.61 -2.60 0.85; O -2.88 0.37 -1.38; O -2.93 1.15 1.48", "imaginary_wavenumber_cm⁻¹": 46}, "end": {"hydrogen_is": "H on metal", "hydrogen": [{"nearest_O_Å": 2.38, "its_metals": "Ga at 1.63 Å (5 O), In at 2.19 Å (5 O)", "Bader_charge_e": -0.44}]}, "end_over_the_start_eV": {"r²SCAN": 0.8, "HSE06": 0.86, "DD-PBE0": 0.88, "HISS": 1.05}, "barrier_eV": {"r²SCAN": 1.07, "HSE06": 1.14, "DD-PBE0": 1.17, "HISS": 1.43, "HSE06, relaxed": 1.15}, "barrier's_range_across_methods": {"eV": 0.36, "percent_of_their_mean": 30}, "zero-point_change_eV": -0.1, "rates": {"100 °C": {"prefactor_THz": 360.0, "log10_of_the_rate_per_second": {"r²SCAN": 0.1, "HSE06": -0.9, "DD-PBE0": -1.3, "HISS": -4.8, "HSE06, relaxed": -1.0}, "range_in_decades": 4.8, "H's_rate_over_D's": 1.2}, "250 °C": {"prefactor_THz": 220.0, "log10_of_the_rate_per_second": {"r²SCAN": 4.0, "HSE06": 3.3, "DD-PBE0": 3.1, "HISS": 0.6, "HSE06, relaxed": 3.3}, "range_in_decades": 3.4, "H's_rate_over_D's": 1.1}, "400 °C": {"prefactor_THz": 180.0, "log10_of_the_rate_per_second": {"r²SCAN": 6.2, "HSE06": 5.7, "DD-PBE0": 5.5, "HISS": 3.5, "HSE06, relaxed": 5.6}, "range_in_decades": 2.7, "H's_rate_over_D's": 1.1}}, "notes": ["At the end, relaxing in HSE06 led to another structure, with a move of 0.6 Å, so that has no value."]}, {"hop": "from H on metal to a hydroxyl", "saddles_on_the_way": 2, "H_moves_Å": [1.96], "film's_change": {"furthest_move": "Ga by 1.45 Å", "move_over_0.5_Å": "1 Ga, 1 O and 1 In", "bonds_broken": "1 In–O and 1 Ga–O", "bonds_made": "2 In–O and 1 Ga–O"}, "saddle": {"its_unstable_mode_moves_most": "H", "hydrogen": [{"nearest_O_Å": 1.392, "next_O_Å": 2.86, "between_those_O_Å": 4.11, "nearest_O's_metals": "Ga at 1.82 Å (4 O), In at 2.14 Å (6 O)", "its_metals": "Ga at 1.70 Å (3 O), In at 2.20 Å (4 O)", "Bader_charge_e": -0.05}], "atoms_within_3.5_Å_of_the_moving_H_xyz": "H 0.00 0.00 0.00; O -0.51 1.24 0.38; Ga 0.97 -1.39 0.07; In -1.78 -1.23 -0.35; O -0.32 -2.84 -0.08; O 2.52 1.37 -0.06; O -2.26 0.12 -1.83; O 1.74 -1.46 1.85; In 0.95 2.80 0.20; In -0.83 1.61 -2.40; Ga -1.86 2.38 0.82; O 2.69 -1.64 -0.49; O -2.78 -0.86 1.44; O 0.90 2.58 -1.94; In 1.48 0.10 3.13"}, "end": {"hydrogen_is": "a hydroxyl", "hydrogen": [{"nearest_O_Å": 0.983, "next_O_Å": 2.85, "between_those_O_Å": 2.91, "nearest_O's_metals": "Ga at 1.93 Å (5 O), In at 2.21 Å (6 O)", "Bader_charge_e": 0.5}], "trapped_electrons": {"of_the_highest_filled_level": "Ga with 3 O has 17% (and gains 0.71 e), In with 4 O has 11% (and gains 0.42 e)", "closest_of_those_metals": "Ga–In at 2.62 Å, against 3.22 in the perfect film"}}, "end_over_the_start_eV": {"r²SCAN": 0.82, "HSE06": 0.84, "DD-PBE0": 0.85, "HISS": 1.1, "HSE06, relaxed": 0.83}, "barrier_eV": {"r²SCAN": 1.49, "HSE06": 1.48, "DD-PBE0": 1.5, "HISS": 1.62, "HSE06, relaxed": 1.48}, "barrier's_range_across_methods": {"eV": 0.14, "percent_of_their_mean": 9}, "notes": ["It has no rates, as the start or the saddle has another imaginary mode, or the saddle none."]}]}], "note_on_the_runs": "A run of rough relaxations has up to four, with the time of all and the steps of the longest.", "run_times": ["rough r²SCAN relaxations of a search, in our DFT code, 23 runs (181 atoms): 146 to 723 s each on 8 vCPUs (AMD EPYC).", "rough r²SCAN bands, with their saddles and descents, in our DFT code, 61 runs (181 atoms): 110 to 3,344 s each on 8 vCPUs (AMD EPYC).", "r²SCAN saddle search and single point, in our DFT code, 6 runs (181 atoms): 218 to 327 s each on 8 vCPUs (AMD EPYC).", "single points in HSE06, DD-PBE0, HISS, with the search for lower states, in our DFT code, 10 runs (181 atoms): 38 to 48 s each on one H200.", "HSE06 saddle search and single point, in our DFT code, 5 runs (181 atoms): 31 to 55 s each on one H200.", "r²SCAN relaxation and single point, in our DFT code, 5 runs (181 atoms): 211 to 324 s each on 8 vCPUs (AMD EPYC).", "HSE06 relaxation and single point, in our DFT code, 5 runs (181 atoms): 22 to 29 s each on one H200.", "the whole cell's rough r²SCAN force constants, by finite differences, in our DFT code, 7 runs (181 atoms): 186 to 234 s each on one H200.", "the whole cell's rough r²SCAN force constants, by finite differences, in our DFT code (181 atoms): 221 s on one H100.", "single points in r²SCAN, HSE06, DD-PBE0, HISS, with the search for lower states, in our DFT code, 2 runs (181 atoms): 46 to 48 s each on one H100."]}